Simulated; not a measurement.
{"formula": "AgCrSnSe4", "space_group": "Imma", "property": "lattice thermal conductivity", "of": {"temperature_K": 600}, "method": {"name": "the phonons' Boltzmann equation with three-phonon, four-phonon and isotope scattering but none by spins, and wave-like tunnelling between branches, on forces from r²SCAN", "program": "The DFT code, phono3py 4.13 and FourPhonon 1.3, with our own scripts for the force constants", "known_error": "In our test of r²SCAN near 300 K on 7 crystals with such strongly damped phonons, it was typically a factor of 1.4 from the measured value, and mostly too low. None of those was a metal or a magnet, or held hydrogen."}, "notes": ["The crystal is taken as perfectly ordered, and any mixing of its elements on one kind of site, as in a solid solution, would usually lower the conductivity, and greatly if their masses differ widely.", "The conductivity is a mean over directions, for the perfect lattice as it is at 0 K, whether or not that survives to this temperature.", "The forces are those of the antiferromagnetic state that was calculated, at 0 K. Heat that the spins carry is left out, and so is their scattering of phonons. That scattering would lower the lattice's part, above all where the spins are disordered. In our test at 300 K, MnF₂, MnO and MnTe, and NiO and Fe₂O₃ with a U, came out at 0.7 to 1.4 times their measured conductivities, but Cr₂O₃ at 3.4 times.", "The strongest bonds set the cubic forces' share, which says little of a loosely held atom.", "The carriers' medians are weighted by the heat that each mode carries, and that of the free path needn't be the product of the other two. These medians follow whichever modes still carry the heat, so more scattering can raise them.", "Branches are counted from the lowest at each wavevector.", "The phonons' mesh has 630 wavevectors, and a listed mode's share of the heat is that of all its equivalent wavevectors together. The modes nearest Γ also stand for the longer waves that the mesh misses, so their shares, and those of the lowest frequencies, depend on the mesh. The four-phonon rates are sampled at random, so the lifetime and share of a mode that is scattered mostly that way can be far off.", "Tunnelling between branches is in the conductivity, and is left out of the shares of the heat and of the medians.", "An element's sites are numbered in the order in which the structure lists them.", "The heat capacity and the diffusivity too are the vibrations' alone.", "Wavevectors q are in the reciprocal axes of the conventional cell.", "The values leave out spin–orbit coupling.", "The remaining notes are on the crystal's structure and ground state.", "r²SCAN can choose the wrong magnetic order, or give one to a crystal that really has none."], "caution": "Some of these results are doubtful; see the notes after them.", "structure": {"cell": {"a": 7.699, "b": 7.929, "c": 10.952}, "sites": [["Ag", "4e", 0, 0.25, 0.641], ["Cr", "4c", 0.25, 0.25, 0.25], ["Sn", "4a", 0, 0, 0], ["Se", "8h", 0, 0.0345, 0.2451], ["Se", "8i", 0.2421, 0.25, 0.0158]], "relaxed_in": "r²SCAN", "starting_structure": "a calculated one from the Materials Project"}, "values": {"conductivity_W_per_m_K": 1.4, "conductivity_by_axis_W_per_m_K": {"a": 1.4, "b": 1.5, "c": 1.4}, "isotopically_pure_conductivity_W_per_m_K": 1.4, "conductivity_in_100_nm_grains_W_per_m_K": 1.0, "conductivity_by_axis_within_one_100_nm_grain_W_per_m_K": {"a": 1.0, "b": 1.1, "c": 0.95}, "frequency_below_which_heat_is_carried_in_100_nm_grains_cm-1": {"50%": 36, "90%": 116}, "percent_of_heat_by_the_lowest_three_branches_in_100_nm_grains": 70, "lattice_thermal_diffusivity_mm2_per_s": 0.84, "isochoric_heat_capacity_MJ_per_m3_K": 1.71, "heat_carriers": {"median_free_path_nm": 37, "median_speed_km_per_s": 1.9, "median_lifetime_ps": 15, "percent_of_heat_capacity_that_carries_half_the_heat": 0.4}, "frequency_below_which_heat_is_carried_cm-1": {"50%": 30, "90%": 92}, "percent_of_heat_by_frequency_cm-1": {"0 to 20": 28, "20 to 40": 43, "40 to 60": 11, "60 to 80": 5, "80 to 100": 5, "100 to 120": 2, "120 to 140": 2, "over 140": 5}, "percent_of_heat_by_branch": {"1": 25, "2": 32, "3": 23, "4": 2, "5": 1, "6": 1, "7 to 42": 17}, "modes_that_carry_the_most_heat": [{"branch": 2, "at": "q = (1/9, 0, 0)", "equivalent_wavevectors": 2, "frequency_cm-1": 11, "speed_km_per_s": 2.3, "lifetime_ps": 160, "percent_of_heat": 3.9}, {"branch": 3, "at": "q = (0, 1/7, 0)", "equivalent_wavevectors": 2, "frequency_cm-1": 26, "speed_km_per_s": 4.2, "lifetime_ps": 27, "percent_of_heat": 3.0}, {"branch": 3, "at": "q = (0, 0, 1/5)", "equivalent_wavevectors": 2, "frequency_cm-1": 23, "speed_km_per_s": 3.8, "lifetime_ps": 32, "percent_of_heat": 2.9}, {"branch": 3, "at": "q = (1/9, 0, 0)", "equivalent_wavevectors": 2, "frequency_cm-1": 19, "speed_km_per_s": 3.8, "lifetime_ps": 42, "percent_of_heat": 2.8}, {"branch": 2, "at": "q = (1/9, 1/7, 1/5)", "equivalent_wavevectors": 8, "frequency_cm-1": 22, "speed_km_per_s": 2.2, "lifetime_ps": 32, "percent_of_heat": 2.7}, {"branch": 1, "at": "q = (0, 0, 1/5)", "equivalent_wavevectors": 2, "frequency_cm-1": 14, "speed_km_per_s": 2.1, "lifetime_ps": 88, "percent_of_heat": 2.6}, {"branch": 3, "at": "q = (1/9, 0, 1/5)", "equivalent_wavevectors": 4, "frequency_cm-1": 31, "speed_km_per_s": 3.8, "lifetime_ps": 18, "percent_of_heat": 2.6}, {"branch": 3, "at": "q = (1/9, 1/7, 0)", "equivalent_wavevectors": 4, "frequency_cm-1": 30, "speed_km_per_s": 3.8, "lifetime_ps": 17, "percent_of_heat": 2.5}], "heat_capacity_weighted_anharmonic_linewidth_percent_of_frequency": 4.3, "cubic_forces_at_classical_thermal_displacements_percent_of_harmonic": 27, "four_phonon_percent_of_heat_carrying_phonons_scattering": 18, "tunnelling_percent_of_conductivity": 13}, "ground_state": {"method": "r²SCAN", "program": "dft", "energy_above_hull_meV_per_atom": 0, "magnetic_order": "antiferromagnetic"}, "notes_on_the_results": {"notes": ["The force constants were fitted to the forces in 50 randomly displaced supercells, without the long-range forces of Born charges, which couldn't be calculated.", "The conductivity would be 20% higher without four-phonon scattering, and unchanged in the relaxation-time approximation.", "Our own correction for the longest sound waves, which phono3py's mesh samples poorly, gives 15% of the conductivity.", "The grains' walls are taken to scatter every phonon. The conductivity in grains includes 0.19 W/(m K) of tunnelling, which was calculated again with the walls' scattering added to the modes' widths. The values by axis within one grain include tunnelling.", "Tunnelling isn't calculated again for the mean values without four-phonon scattering and with one isotope of each element, but is held at 0.19 W/(m K).", "By the fitted force constants, the lowest optical mode at Γ is 55 cm⁻¹, with 60% of its kinetic energy on Sn and 38% on Se (31% on Se2); and the lowest mode of the waves that double the cell, at q = (0, 1/2, 1/2), is 33 cm⁻¹, moving the atoms mostly along a, with 44% of its kinetic energy on Se (24% on Se2 and 20% on Se1), 25% on Ag and 23% on Sn. Under 40 cm⁻¹ the fit can be off by tens of cm⁻¹, and can hide a weak instability. A mode can be low because its atoms are heavy, so these shares needn't show which atom is held most loosely.", "At 600 K its phonons are strongly damped. Heat then also shifts their frequencies, which is left out, and can change the value by a third or more.", "A separate calculation of its harmonic spectrum, by frozen waves, found no imaginary mode at its own wavevectors.", "The remaining notes are on the crystal's structure and ground state.", "The ground state's band edges weren't searched for again with spin–orbit coupling, so its gap with that may be too wide.", "Without a U, the gap in r²SCAN of a compound with moments on an open d shell can be several times too narrow."]}, "run_times": {"this_property": ["Drawing of randomly displaced supercells: 2 s on 4 vCPUs (AMD EPYC).", "r²SCAN single point, 54 runs (spin-polarised): from 1.7 min (84 atoms, 12 k-points) to 7.5 min (140 atoms, 18 k-points) on 16 vCPUs (AMD EPYC), summing to 3.2 h.", "PBEsol+U single point, 6 runs (28 atoms, 3×3×3 k-mesh, spin-polarised): 24 to 37 s each on 4 vCPUs (AMD EPYC), summing to 3.1 min.", "PBEsol+U single point, 2 runs (28 atoms, spin-polarised): 30 s (72 k-points) and 38 s (64 k-points) on 16 vCPUs (AMD EPYC).", "PBEsol+U search for the lowest filling of the orbitals (28 atoms, 4 k-points, spin-polarised, light settings): 33 s on 4 vCPUs (AMD EPYC).", "PBEsol+U relaxation (28 atoms, 36 k-points, spin-polarised, 6 steps): 26 s on 16 vCPUs (AMD EPYC).", "PBEsol+U single point with band energies, 2 runs (28 atoms, 72 k-points, spin-polarised): 35 s (bands at 4 k-points) and 71 s (bands at 72 k-points) on 16 vCPUs (AMD EPYC).", "phono3py and FourPhonon, phonon Boltzmann transport with three-phonon scattering and randomly sampled four-phonon processes, after a fit of force constants to given forces (14 atoms, 630 three-phonon q-points): 4.6 min on 16 vCPUs (AMD EPYC).", "Together these used 54 vCPU-hours."]}}